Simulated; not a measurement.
{"formula": "Sc9Al3O2", "space_group": "P-3m1", "property": "Bader charges", "method": {"name": "r²SCAN, with Bader's analysis of the density", "program": "our DFT code", "known_error": "In our tests on over 100 crystals, our DFT code's and VASP's mean charges of an element differed by 0.01 e in the median, and by about 0.3 e at most, in perchlorates, where our DFT code's match a calculation with all the electrons."}, "notes": ["Sites are numbered by element in the order of the structure's list, and are given only where an element's atoms differ by 0.05 e or more.", "A Bader charge is not an oxidation state: in a salt it's usually smaller, and in an alloy it also counts how the atoms share the space.", "Our own script averages the atoms' charges, and gives any maximum of the density on a bond between two like atoms of a non-metal or metalloid to those atoms.", "Electrons between the atoms, as in an electride, count as an atom's unless the density has a maximum there."], "caution": "The crystal's structure or ground state is in some doubt; see the notes after the results.", "structure": {"cell": {"a": 6.226, "c": 7.624}, "sites": [["Sc", "3e", 0.5, 0, 0], ["Sc", "6i", 0.1663, 0.8337, 0.333], ["Al", "1a", 0, 0, 0], ["Al", "2d", "1/3", "2/3", 0.6658], ["O", "2d", "1/3", "2/3", 0.1614]], "relaxed_in": "r²SCAN", "starting_structure": "a calculated one from the Alexandria database"}, "values": {"mean_charges_e": {"Sc": 1.2, "Al": -2.33, "O": -1.6}, "charges_of_unlike_sites_e": {"Sc1": 1.33, "Sc2": 1.13}, "mean_basin_volumes_Å3": {"Sc": 13.5, "Al": 35.3, "O": 12.0}, "electrons_outside_the_atoms_per_formula_unit": 0.61}, "ground_state": {"method": "r²SCAN", "program": "our DFT code", "energy_above_hull_meV_per_atom": 18, "magnetic_order": "ferromagnetic"}, "notes_on_the_results": {"notes": ["The density has maxima away from the nuclei, whose 0.61 electrons per formula unit belong to no atom.", "The remaining notes are on the crystal's structure and ground state.", "DFT often gives a metal weak moments that the real one lacks, so this one's may not be real."]}, "run_times": {"this_property": ["Our DFT code, r²SCAN single point with Bader charges (14 atoms, 486 k-points, spin-polarised): 30 s on 16 vCPUs (AMD EPYC)."]}}